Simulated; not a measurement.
{"material": "amorphous Si₅₀Al₄₀Ge₁₀ oxide", "nominal_atomic_percent": {"Al": 14.29, "Ge": 3.57, "O": 64.29, "Si": 17.86}, "how_its_cells_were_made": "The learned potential PET-MAD-S 1.6 cooled 6 melts of about 98 atoms (starting temperature 4000 to 4300 K) at 88 to 96 K/ps, with its pressure corrected to DFT's, to 45% of their starting temperature, and then to 300 K in a few ps. VASP, in r²SCAN+rVV10 without spin, then relaxed each glass's atoms and volume at 0 K. Springs kept the hot anions from pairing. So fast a quench leaves more disorder than a real glass has, and the composition may really crystallise or unmix.", "cells": 6, "density": {"method": "The volume that VASP's r²SCAN+rVV10 gave after the learned potential's quench.", "known_error": "It was 4% from the measured density (root mean square) in 45 oxide glasses and dense films.", "g_per_cm3": 2.74}, "thermal_conductivity": {"method": "Calculated by the harmonic theory of Allen and Feldman, in r²SCAN+rVV10 without spin, by our plane-wave PAW DFT code. That relaxed each cell's atoms again at its volume, to 0.003 eV/Å, and found its force constants by perturbation theory, at 500 eV and Γ. They were interpolated to 4×4×4 wavevectors, with the long-ranged forces of the Born charges. A mode's diffusivity sums its couplings to the others by the heat flux, and we gave that sum's delta function a Gaussian's standard deviation of 1.4 to 1.5 meV, which is four spacings of the lower half of the modes. The modes have Bose–Einstein statistics, and the structure is frozen at every temperature. Anharmonicity, the long free paths of sound waves, any electrons' heat and a film's interfaces are left out.", "known_error": "It usually reads low, and it failed its check on films. For about 55 bulk oxide glasses at room temperature, it gave a median 0.8 of the measured value, and 0.65 to 1.1 for eight in ten. About a quarter of those were measured as diffusivities, which we multiplied by our own heat capacities. For 19 oxide and nitride films the median was 0.8 too, but that range was 0.5 to 1.6, and it predicted the changes between one laboratory's films no better than assuming none. In–Zn and In–Ga–Zn oxides read 0.45 to 0.75, and no oxide of Hf or Zr could be checked. Other temperatures are nearly unchecked, and the cold values can be much lower still, as Si₃N₄'s was at 100 K.", "numerical_tests": "In tests on three to fourteen oxide cells each, other k-points, a higher cutoff or HSE06 moved the value at 300 K by under 2%. Twice the atoms moved Al₂O₃'s by 2%, and SiO₂'s by −1 ± 8%. VASP's force constants, with our own sum, agreed within 3% in two cells.", "cautions": ["Some of these results are doubtful; see the notes after them."], "at_300_k_w_per_m_k": 0.939, "its_standard_error_over_the_cells": 0.02, "by_cell_at_300_k_w_per_m_k": {"1": 0.877, "2": 0.925, "3": 0.987, "4": 0.925, "5": 0.978, "6": 0.942}, "thermal_diffusivity_at_300_k_mm2_per_s": 0.479, "by_temperature_w_per_m_k": {"100 K": 0.454, "150 K": 0.642, "200 K": 0.774, "250 K": 0.869, "300 K": 0.939, "400 K": 1.03, "500 K": 1.09, "600 K": 1.13}, "notes_on_the_results": {"cautions": ["In cell 5, some interpolated modes away from Γ are imaginary, and are left out."]}}, "minimum_thermal_conductivity": {"method": "Cahill and Pohl's formula, for comparison, with the speeds of sound from Voigt's averages of VASP's r²SCAN+rVV10 elastic constants. For those a learned potential proposed how the ions follow a strain.", "known_error": "For about 75 oxides and nitrides, the value at 300 K was a median 1.0 times the measured one, and 0.7 to 1.6 for eight in ten. Such cells' Young's moduli average about a fifth under the measured ones, so the speeds are probably a tenth low.", "longitudinal_and_transverse_speeds_km_per_s": [6.19, 3.58], "at_300_k_w_per_m_k": 1.1, "at_high_temperature_w_per_m_k": 1.3}, "thermodynamics": {"method": "Our harmonic sums over the same r²SCAN+rVV10 modes of our DFT code, at constant volume.", "known_error": "They weren't checked against measurements. They leave out anharmonicity, expansion, the glass transition and the configurational entropy.", "heat_capacity_j_per_g_k": {"100 K": 0.251, "150 K": 0.4, "200 K": 0.526, "250 K": 0.63, "300 K": 0.715, "400 K": 0.841, "500 K": 0.924, "600 K": 0.98}, "vibrational_entropy_at_300_k_j_per_k_and_mole_of_atoms": 14.6, "zero_point_energy_mev_per_atom": 96.8}, "vibrations": {"method": "Our sums over the same harmonic r²SCAN+rVV10 modes and Allen–Feldman diffusivities of our DFT code, with the cells pooled. A participation ratio is 1 where all atoms share a mode's energy equally.", "known_error": "They weren't checked against measurements. In four cells of various glasses, VASP's wavenumbers agreed within about 5 cm⁻¹ (root mean square). So small a cell describes the lowest band poorly, and overstates a localised mode's participation ratio.", "columns": ["per cent of the modes", "their mean diffusivity in mm²/s", "per cent of the conductivity at 300 K", "their mean participation ratio at Γ", "per cent of the infrared intensity at Γ, by the Born charges of every cell"], "by_wavenumber_per_cm": {"0 to 100": [5.2, 0.921, 15.9, 0.42, 0.2], "100 to 200": [12.6, 0.676, 27.2, 0.47, 1.2], "200 to 300": [13.8, 0.549, 22.5, 0.46, 3.2], "300 to 400": [13.3, 0.414, 14.7, 0.45, 6.3], "400 to 500": [10.8, 0.315, 7.9, 0.44, 9.5], "500 to 600": [7.4, 0.287, 4.1, 0.36, 5.5], "600 to 700": [7.5, 0.28, 3.3, 0.3, 8.7], "700 to 800": [7.5, 0.223, 2.1, 0.26, 10.6], "800 to 900": [4.9, 0.155, 0.8, 0.15, 9.3], "900 to 1000": [3.9, 0.084, 0.2, 0.08, 10.2], "1000 to 1100": [6.8, 0.159, 0.6, 0.13, 20.5], "1100 to 1200": [4.9, 0.233, 0.5, 0.14, 12.0], "1200 to 1300": [1.3, 0.206, 0.1, 0.06, 2.8]}}, "dielectric_response": {"method": "Perturbation theory in r²SCAN+rVV10 by our DFT code, on a shifted 2×2×2 mesh, with the ions' part from the harmonic modes at Γ. One soft mode can dominate that part in a cell, so these are medians over every cell.", "known_error": "These weren't themselves checked against measurements. In 356 oxide cells both constants were a median 2% above those of a method in VASP, whose static constant erred by about 25% against measured oxides. That one was 1.6 to 1.8 times too high for five of nine films with much La or Zr, and only 0.4 to 0.6 of the four highest measured constants, those of Nb₂O₅, SrTa₂O₆, LaLuO₃ and a bismuth borate.", "electronic_dielectric_constant": 2.45, "static_dielectric_constant": 5.55, "mean_born_charges_e": {"Al": 2.73, "Ge": 3.15, "O": -1.68, "Si": 3.23}}, "run_times": ["r²SCAN+rVV10 relaxation, perturbation theory with a field and Allen–Feldman sums in our DFT code, 6 runs (98 to 101 atoms): 354 to 426 s each on 16 vCPUs (AMD EPYC)."]}